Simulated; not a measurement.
{"series": "Guests on Se's site in CdSe (P6_3mc)", "what_changes": "the guest", "about": "These values are gathered from the members' own records, and the series may have further members that aren't given here. A pair of members is compared in the methods that have both. The methods disagree on it if two put it in opposite orders, each by more than any stated margin, and it's otherwise too close to tell if one is within that margin. Signs are counted likewise. A percentage is null where the mean size is within the margin. Agreement between methods doesn't show that they're right.", "quantities": [{"quantity": "the donor level, at which it stops being positive, in eV below the conduction-band bottom", "methods_and_checks": ["Each member is one guest atom in a supercell at one k-point, corrected for the cell's size, and usually by a larger cell in r²SCAN, which in narrow gaps has four. With VASP its structures were searched for in PBEsol and relaxed in r²SCAN, with rVV10 where that is named. The hybrids HSE06 and DD-RSH-CAM, in our DFT code, start mainly from those and from each other's, and r²SCAN's levels are set against HSE06's band edges, so the three aren't independent. Spin–orbit coupling is left out. Where an element has several sites, members may be on different ones. A value that isn't settled is left out, and the members' own records have further doubts. On 104 measured levels r²SCAN was 14% of the gap off on average, which passed our mark. It missed on 3d metals on a site and in Ge. On 105 measured levels HSE06 was 13% of the gap off on average, which passed our mark. It missed on 3d metals on a site, on interstitials and in Ge. On 98 measured levels DD-RSH-CAM was 16% of the gap off on average, which passed our mark. It missed on 3d metals on a site, on interstitials, in Ge, on single acceptors, on interstitial hydrogen and on 3d metals. The tests of the method as it's run here weren't blind: the calculation, and our rules for which values count, were refined after results on those cases had been seen, though nothing was fitted to them. In earlier blind tests against measurement, all three passed our mark on hydrogen and missed it on single donors, and r²SCAN passed it on 3d metals and missed it on single acceptors. A level in the gap is never negative, so the tally of signs says nothing here."], "members": [{"member": "H", "note": "A hydrogen-like model gives it in each method.", "r²SCAN+rVV10": 0.02, "HSE06": 0.02, "DD-RSH-CAM": 0.02}, {"member": "B", "note": "It is (+3/0) in each method.", "r²SCAN+rVV10": 0.79, "HSE06": 0.57, "DD-RSH-CAM": 0.84}, {"member": "C", "note": "It is (+2/0) in each method.", "r²SCAN+rVV10": 1.33, "HSE06": 1.06, "DD-RSH-CAM": 1.37}, {"member": "N", "note": "It is (+2/0) in HSE06 and DD-RSH-CAM. None is counted, though there may be one, in r²SCAN+rVV10.", "HSE06": 1.56, "DD-RSH-CAM": 1.85}, {"member": "O", "note": "None was found in each method."}, {"member": "F", "note": "A hydrogen-like model gives it in each method.", "r²SCAN+rVV10": 0.02, "HSE06": 0.02, "DD-RSH-CAM": 0.02}, {"member": "Si", "note": "It is (+2/0) in each method.", "r²SCAN+rVV10": 0.98, "HSE06": 0.77, "DD-RSH-CAM": 1.01}, {"member": "P", "note": "None is counted, though there may be one, in r²SCAN+rVV10.", "HSE06": 1.27, "DD-RSH-CAM": 1.54}, {"member": "S", "note": "None was found in each method."}, {"member": "Cl", "note": "A hydrogen-like model gives it in each method.", "r²SCAN+rVV10": 0.02, "HSE06": 0.02, "DD-RSH-CAM": 0.02}, {"member": "Ge", "note": "It is (+2/0) in each method.", "r²SCAN+rVV10": 0.88, "HSE06": 0.71, "DD-RSH-CAM": 0.93}, {"member": "As", "note": "It is (+3/0) in r²SCAN+rVV10.", "r²SCAN+rVV10": 1.51, "HSE06": 1.28, "DD-RSH-CAM": 1.55}, {"member": "Br", "note": "A hydrogen-like model gives it in each method.", "r²SCAN+rVV10": 0.02, "HSE06": 0.02, "DD-RSH-CAM": 0.02}, {"member": "Sn", "note": "It isn't settled in HSE06 and DD-RSH-CAM.", "r²SCAN+rVV10": 0.64}, {"member": "Sb", "note": "It is (+3/0) in HSE06 and DD-RSH-CAM. It isn't settled in r²SCAN+rVV10.", "HSE06": 1.28, "DD-RSH-CAM": 1.52}, {"member": "Te", "note": "It is (+2/0) in DD-RSH-CAM. None was found in r²SCAN+rVV10 and HSE06.", "DD-RSH-CAM": 2.07}, {"member": "I", "note": "A hydrogen-like model gives it in each method.", "r²SCAN+rVV10": 0.02, "HSE06": 0.02, "DD-RSH-CAM": 0.02}, {"member": "Bi", "r²SCAN+rVV10": 1.0, "HSE06": 1.02, "DD-RSH-CAM": 1.26}], "agreement": {"margin": 0.05, "all methods": {"on_each_member's_sign": {"agree": 9, "disagree": 0, "too_close_to_tell": 5}, "on_each_pair's_order": {"agree": 76, "disagree": 0, "too_close_to_tell": 15}}, "HSE06 against DD-RSH-CAM": {"on_each_member's_sign": {"agree": 9, "disagree": 0, "too_close_to_tell": 5}, "on_each_pair's_order": {"agree": 77, "disagree": 0, "too_close_to_tell": 14}, "mean_difference": -0.168, "mean_absolute_difference_as_percent_of_the_mean_size": 19.6, "mean_absolute_difference_in_changes_between_members_as_percent_of_their_mean_size": 17.8}, "r²SCAN+rVV10 against DD-RSH-CAM": {"on_each_member's_sign": {"agree": 6, "disagree": 0, "too_close_to_tell": 5}, "on_each_pair's_order": {"agree": 44, "disagree": 0, "too_close_to_tell": 11}, "mean_difference": -0.0427, "mean_absolute_difference_as_percent_of_the_mean_size": 6.7, "mean_absolute_difference_in_changes_between_members_as_percent_of_their_mean_size": 9.0}}}, {"quantity": "the acceptor level, at which it turns negative, in eV above the valence-band top", "methods_and_checks": ["Each member is one guest atom in a supercell at one k-point, corrected for the cell's size, and usually by a larger cell in r²SCAN, which in narrow gaps has four. With VASP its structures were searched for in PBEsol and relaxed in r²SCAN, with rVV10 where that is named. The hybrids HSE06 and DD-RSH-CAM, in our DFT code, start mainly from those and from each other's, and r²SCAN's levels are set against HSE06's band edges, so the three aren't independent. Spin–orbit coupling is left out. Where an element has several sites, members may be on different ones. A value that isn't settled is left out, and the members' own records have further doubts. On 104 measured levels r²SCAN was 14% of the gap off on average, which passed our mark. It missed on 3d metals on a site and in Ge. On 105 measured levels HSE06 was 13% of the gap off on average, which passed our mark. It missed on 3d metals on a site, on interstitials and in Ge. On 98 measured levels DD-RSH-CAM was 16% of the gap off on average, which passed our mark. It missed on 3d metals on a site, on interstitials, in Ge, on single acceptors, on interstitial hydrogen and on 3d metals. The tests of the method as it's run here weren't blind: the calculation, and our rules for which values count, were refined after results on those cases had been seen, though nothing was fitted to them. In earlier blind tests against measurement, all three passed our mark on hydrogen and missed it on single donors, and r²SCAN passed it on 3d metals and missed it on single acceptors. A level in the gap is never negative, so the tally of signs says nothing here."], "members": [{"member": "H", "note": "None was found in each method."}, {"member": "B", "r²SCAN+rVV10": 1.04, "HSE06": 1.17, "DD-RSH-CAM": 1.55}, {"member": "C", "r²SCAN+rVV10": 0.71, "HSE06": 0.73, "DD-RSH-CAM": 1.13}, {"member": "N", "note": "It rests on a trapped carrier's orbital in r²SCAN+rVV10.", "r²SCAN+rVV10": 0.18, "HSE06": 0.4, "DD-RSH-CAM": 0.86}, {"member": "O", "note": "None was found in each method."}, {"member": "F", "note": "None was found in each method."}, {"member": "Si", "r²SCAN+rVV10": 1.08, "HSE06": 1.15, "DD-RSH-CAM": 1.48}, {"member": "P", "note": "It rests on a trapped carrier's orbital in r²SCAN+rVV10.", "r²SCAN+rVV10": 0.55, "HSE06": 0.46, "DD-RSH-CAM": 0.75}, {"member": "S", "note": "None was found in each method."}, {"member": "Cl", "note": "None was found in each method."}, {"member": "Ge", "note": "It isn't settled in r²SCAN+rVV10.", "HSE06": 1.26, "DD-RSH-CAM": 1.58}, {"member": "As", "r²SCAN+rVV10": 0.63, "HSE06": 0.6, "DD-RSH-CAM": 0.89}, {"member": "Br", "note": "None was found in each method."}, {"member": "Sn", "note": "It isn't settled in HSE06 and DD-RSH-CAM.", "r²SCAN+rVV10": 1.44}, {"member": "Sb", "note": "It rests on a trapped carrier's orbital in r²SCAN+rVV10.", "r²SCAN+rVV10": 0.97, "HSE06": 0.91, "DD-RSH-CAM": 1.2}, {"member": "Te", "note": "None was found in r²SCAN+rVV10 and HSE06. None is counted, though there may be one, in DD-RSH-CAM."}, {"member": "I", "note": "None was found in each method."}, {"member": "Bi", "r²SCAN+rVV10": 1.08, "HSE06": 1.07, "DD-RSH-CAM": 1.35}], "agreement": {"margin": 0.05, "all methods": {"on_each_member's_sign": {"agree": 9, "disagree": 0}, "on_each_pair's_order": {"agree": 30, "disagree": 1, "too_close_to_tell": 5}}, "HSE06 against r²SCAN+rVV10": {"on_each_member's_sign": {"agree": 8, "disagree": 0}, "on_each_pair's_order": {"agree": 25, "disagree": 0, "too_close_to_tell": 3}, "mean_difference": 0.0312, "mean_absolute_difference_as_percent_of_the_mean_size": 10.1, "mean_absolute_difference_in_changes_between_members_as_percent_of_their_mean_size": 33.0}, "DD-RSH-CAM against r²SCAN+rVV10": {"on_each_member's_sign": {"agree": 8, "disagree": 0}, "on_each_pair's_order": {"agree": 23, "disagree": 1, "too_close_to_tell": 4}, "mean_difference": 0.371, "mean_absolute_difference_as_percent_of_the_mean_size": 47.6, "mean_absolute_difference_in_changes_between_members_as_percent_of_their_mean_size": 51.4}}}, {"quantity": "formation energy from the elements at 0 K, with the Fermi level in mid-gap, in eV", "methods_and_checks": ["The guest comes from its element at 0 K, and any atom that it replaces returns to its own, so no compound limits their chemical potentials. The Fermi level is in the middle of HSE06's gap, and each method has its own lowest charge there. The elements have r²SCAN's structures and magnetic orders in each method, but for weak moments and moves worth under 0.05 eV, and any change that r²SCAN found in a larger supercell is added in each. Unless it's noted otherwise, the r²SCAN and rev-vdW-DF2 values are VASP's, shifted by our DFT code's difference from it on single points in r²SCAN. The HSE06 value comes from the same code and supercells as its levels, with no dispersion forces. The rev-vdW-DF2 value comes from single points in VASP on r²SCAN's structures and spins, at each charge within 0.5 eV of the lowest in r²SCAN. HSE06's and rev-vdW-DF2's formation energies haven't been checked against measurements."], "members": [{"member": "H", "r²SCAN+rVV10": 2.4, "HSE06": 2.19, "rev-vdW-DF2": 2.08}, {"member": "C", "r²SCAN+rVV10": 6.37, "HSE06": 6.68, "rev-vdW-DF2": 5.9}, {"member": "N", "r²SCAN+rVV10": 3.5, "HSE06": 3.9, "rev-vdW-DF2": 3.08}, {"member": "O", "r²SCAN+rVV10": -0.39, "HSE06": -0.08, "rev-vdW-DF2": -0.72}, {"member": "F", "r²SCAN+rVV10": -1.66, "HSE06": -1.68, "rev-vdW-DF2": -1.78}, {"member": "Si", "note": "The charge in mid-gap is 0 in r²SCAN+rVV10, +2 in HSE06, 0 in rev-vdW-DF2.", "r²SCAN+rVV10": 4.22, "HSE06": 4.33, "rev-vdW-DF2": 3.77}, {"member": "P", "r²SCAN+rVV10": 2.16, "HSE06": 2.24, "rev-vdW-DF2": 1.95}, {"member": "S", "r²SCAN+rVV10": -0.09, "HSE06": -0.04, "rev-vdW-DF2": -0.17}, {"member": "Cl", "r²SCAN+rVV10": -0.85, "HSE06": -0.68, "rev-vdW-DF2": -0.9}, {"member": "Ge", "note": "The charge in mid-gap is 0 in r²SCAN+rVV10, +2 in HSE06, +2 in rev-vdW-DF2.", "r²SCAN+rVV10": 3.8, "HSE06": 3.78, "rev-vdW-DF2": 3.33}, {"member": "As", "r²SCAN+rVV10": 2.19, "HSE06": 2.29, "rev-vdW-DF2": 2.02}, {"member": "Br", "r²SCAN+rVV10": -0.39, "HSE06": -0.42, "rev-vdW-DF2": -0.39}, {"member": "Sn", "note": "The charge in mid-gap is +1 in r²SCAN+rVV10, +2 in rev-vdW-DF2.", "r²SCAN+rVV10": 3.5, "rev-vdW-DF2": 2.99}, {"member": "Sb", "r²SCAN+rVV10": 2.48, "HSE06": 2.66}, {"member": "Te", "r²SCAN+rVV10": 0.52, "HSE06": 0.53, "rev-vdW-DF2": 0.55}, {"member": "I", "r²SCAN+rVV10": 0.07, "HSE06": 0.08, "rev-vdW-DF2": 0.08}, {"member": "Bi", "r²SCAN+rVV10": 2.91, "HSE06": 3.05, "rev-vdW-DF2": 2.72}], "agreement": {"margin": 0.1, "all methods": {"on_each_member's_sign": {"agree": 14, "disagree": 0, "too_close_to_tell": 3}, "on_each_pair's_order": {"agree": 127, "disagree": 2, "too_close_to_tell": 6}}, "HSE06 against r²SCAN+rVV10": {"on_each_member's_sign": {"agree": 13, "disagree": 0, "too_close_to_tell": 3}, "on_each_pair's_order": {"agree": 113, "disagree": 1, "too_close_to_tell": 6}, "mean_difference": 0.0994, "mean_absolute_difference_as_percent_of_the_mean_size": 6.3, "mean_absolute_difference_in_changes_between_members_as_percent_of_their_mean_size": 6.8}, "rev-vdW-DF2 against r²SCAN+rVV10": {"on_each_member's_sign": {"agree": 14, "disagree": 0, "too_close_to_tell": 2}, "on_each_pair's_order": {"agree": 116, "disagree": 0, "too_close_to_tell": 4}, "mean_difference": -0.234, "mean_absolute_difference_as_percent_of_the_mean_size": 10.9, "mean_absolute_difference_in_changes_between_members_as_percent_of_their_mean_size": 8.6}}}, {"quantity": "its charge with the Fermi level in mid-gap", "methods_and_checks": ["Each member is one guest atom in a supercell at one k-point, corrected for the cell's size, and usually by a larger cell in r²SCAN, which in narrow gaps has four. With VASP its structures were searched for in PBEsol and relaxed in r²SCAN, with rVV10 where that is named. The hybrids HSE06 and DD-RSH-CAM, in our DFT code, start mainly from those and from each other's, and r²SCAN's levels are set against HSE06's band edges, so the three aren't independent. Spin–orbit coupling is left out. Where an element has several sites, members may be on different ones. A value that isn't settled is left out, and the members' own records have further doubts. On 104 measured levels r²SCAN was 14% of the gap off on average, which passed our mark. It missed on 3d metals on a site and in Ge. On 105 measured levels HSE06 was 13% of the gap off on average, which passed our mark. It missed on 3d metals on a site, on interstitials and in Ge. On 98 measured levels DD-RSH-CAM was 16% of the gap off on average, which passed our mark. It missed on 3d metals on a site, on interstitials, in Ge, on single acceptors, on interstitial hydrogen and on 3d metals. The tests of the method as it's run here weren't blind: the calculation, and our rules for which values count, were refined after results on those cases had been seen, though nothing was fitted to them. In earlier blind tests against measurement, all three passed our mark on hydrogen and missed it on single donors, and r²SCAN passed it on 3d metals and missed it on single acceptors. In the tallies, a charge of 0 or two equal charges count as too close to tell."], "members": [{"member": "H", "r²SCAN+rVV10": 1.0, "HSE06": 1.0, "DD-RSH-CAM": 1.0}, {"member": "C", "r²SCAN+rVV10": -1.0, "HSE06": -1.0, "DD-RSH-CAM": 0.0}, {"member": "N", "r²SCAN+rVV10": -1.0, "HSE06": -1.0, "DD-RSH-CAM": -1.0}, {"member": "O", "r²SCAN+rVV10": 0.0, "HSE06": 0.0, "DD-RSH-CAM": 0.0}, {"member": "F", "r²SCAN+rVV10": 1.0, "HSE06": 1.0, "DD-RSH-CAM": 1.0}, {"member": "Si", "r²SCAN+rVV10": 0.0, "HSE06": 2.0, "DD-RSH-CAM": 2.0}, {"member": "P", "r²SCAN+rVV10": -1.0, "HSE06": -1.0, "DD-RSH-CAM": -1.0}, {"member": "S", "r²SCAN+rVV10": 0.0, "HSE06": 0.0, "DD-RSH-CAM": 0.0}, {"member": "Cl", "r²SCAN+rVV10": 1.0, "HSE06": 1.0, "DD-RSH-CAM": 1.0}, {"member": "Ge", "r²SCAN+rVV10": 0.0, "HSE06": 2.0, "DD-RSH-CAM": 2.0}, {"member": "As", "r²SCAN+rVV10": -1.0, "HSE06": -1.0, "DD-RSH-CAM": -1.0}, {"member": "Br", "r²SCAN+rVV10": 1.0, "HSE06": 1.0, "DD-RSH-CAM": 1.0}, {"member": "Sn", "r²SCAN+rVV10": 1.0}, {"member": "Sb", "r²SCAN+rVV10": 0.0, "HSE06": 0.0, "DD-RSH-CAM": 0.0}, {"member": "Te", "r²SCAN+rVV10": 0.0, "HSE06": 0.0, "DD-RSH-CAM": 0.0}, {"member": "I", "r²SCAN+rVV10": 1.0, "HSE06": 1.0, "DD-RSH-CAM": 1.0}, {"member": "Bi", "r²SCAN+rVV10": 0.0, "HSE06": 0.0, "DD-RSH-CAM": 0.0}], "agreement": {"all methods": {"on_each_member's_sign": {"agree": 8, "disagree": 0, "too_close_to_tell": 8}, "on_each_pair's_order": {"agree": 68, "disagree": 10, "too_close_to_tell": 42}}, "HSE06 against r²SCAN+rVV10": {"on_each_member's_sign": {"agree": 9, "disagree": 0, "too_close_to_tell": 7}, "on_each_pair's_order": {"agree": 73, "disagree": 10, "too_close_to_tell": 37}, "mean_difference": 0.25, "mean_absolute_difference_as_percent_of_the_mean_size": 44.4, "mean_absolute_difference_in_changes_between_members_as_percent_of_their_mean_size": 54.4}, "DD-RSH-CAM against r²SCAN+rVV10": {"on_each_member's_sign": {"agree": 8, "disagree": 0, "too_close_to_tell": 8}, "on_each_pair's_order": {"agree": 68, "disagree": 10, "too_close_to_tell": 42}, "mean_difference": 0.312, "mean_absolute_difference_as_percent_of_the_mean_size": 55.6, "mean_absolute_difference_in_changes_between_members_as_percent_of_their_mean_size": 65.0}}}, {"quantity": "the distance from the guest to its nearest atom at that charge, in Å", "methods_and_checks": ["It is VASP's, in the first supercell, after a search in PBEsol, and wasn't checked against measurement. Each functional relaxes from the last one's structure, and stops once it's predicted to gain under 8 meV more (16 in r²SCAN, after its first step), so distances may be a few hundredths of an Å off its own minimum, or still the last one's."], "members": [{"member": "H", "r²SCAN+rVV10": 1.91}, {"member": "C", "r²SCAN+rVV10": 2.19}, {"member": "N", "r²SCAN+rVV10": 2.17}, {"member": "O", "r²SCAN+rVV10": 2.26}, {"member": "F", "r²SCAN+rVV10": 2.37}, {"member": "Si", "r²SCAN+rVV10": 2.54}, {"member": "P", "r²SCAN+rVV10": 2.47}, {"member": "S", "r²SCAN+rVV10": 2.55}, {"member": "Cl", "r²SCAN+rVV10": 2.78}, {"member": "Ge", "r²SCAN+rVV10": 2.58}, {"member": "As", "r²SCAN+rVV10": 2.55}, {"member": "Br", "r²SCAN+rVV10": 2.85}, {"member": "Sn", "r²SCAN+rVV10": 2.88}, {"member": "Sb", "r²SCAN+rVV10": 2.71}, {"member": "Te", "r²SCAN+rVV10": 2.77}, {"member": "I", "r²SCAN+rVV10": 2.96}, {"member": "Bi", "r²SCAN+rVV10": 2.78}]}]}